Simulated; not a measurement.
{"formula": "CsBi2", "space_group": "Fd-3m", "property": "relaxed structure and ground state", "method": {"name": "PBE", "program": "dft", "in_general": "The crystal is relaxed with density functional theory in a plane-wave PAW code, using PBE, a GGA functional, with spin. DFT starts from a learned potential's guess (PET-MAD or PET-OMat) where that lies near the starting structure, and from the starting structure too where the guess goes far. A few collinear magnetic orders are tried wherever a moment survives, and the relaxation keeps the starting symmetry unless such an order lowers it. All this is at 0 K, for perfectly ordered crystals, without zero-point energy, spin–orbit coupling, a Hubbard U or long-range dispersion forces."}, "structure": {"origin_choice": 2, "cell": {"a": 9.835}, "sites": [["Cs", "8a", 0.125, 0.125, 0.125], ["Bi", "16d", 0.5, 0.5, 0.5]], "relaxed_in": "PBE", "starting_structure": "a calculated one from the Materials Project", "before_relaxation": {"space_group": "Fd-3m", "origin_choice": 2, "cell": {"a": 9.759}, "sites": [["Cs", "8a", 0.125, 0.125, 0.125], ["Bi", "16d", 0.5, 0.5, 0.5]]}}, "values": {"volume_Å3_per_atom": 39.64, "density_g_per_cm3": 7.69, "formation_energy_eV_per_atom": -0.313, "band_gap_eV": 0.0, "magnetic_order": "none"}, "notes_on_the_results": {"notes": ["Relaxed CsBi₂: space group Fd-3m, 6 atoms in the primitive cell, 39.64 Å³ per atom, 7.69 g/cm³", "Neighbours: Cs has 12 Bi at 4.08 Å and 4 Cs at 4.26 Å. Bi has 6 Bi at 3.48 Å and 6 Cs at 4.08 Å.", "Formation energy: −0.313 eV per atom, from bcc Cs (space group Im-3m) and rhombohedral Bi (space group R-3m).", "The final k-mesh (8×8×8) was chosen by PBEsol single points, as the coarsest of those tried that came within 3 meV per atom and 0.03 GPa of a run with 24,389 points. A metal's energy can swing from one mesh to the next, so the next finer ones needn't come as near.", "Magnetism: no moments. No lower state came from starting with parallel or opposed spins.", "Band gap (PBE): none, so it is a metal. The density of states at the Fermi level, averaged over about 0.1 eV, is 0.48 per eV per atom. It comes from the bands on a denser k-mesh, of about 3,000 points, which leaves it uncertain by about 5%."]}, "run_times": {"this_calculation": ["PBE single point, 8 runs: from 3 s (6 atoms, 5×5×5 k-mesh, spin-polarised, light settings) to 10 s (12 atoms, 64 k-points, spin-polarised, light settings) on 4 vCPUs (AMD EPYC), summing to 44 s.", "PBE relaxation (6 atoms, 6×6×6 k-mesh, 5 steps): 6 s on 4 vCPUs (AMD EPYC).", "PBE relaxation (6 atoms, 8×8×8 k-mesh, 4 steps): 20 s on 16 vCPUs (Intel Xeon).", "PBEsol single point, 5 runs (6 atoms): from 7 s (7×7×7 k-mesh) to 2.3 min (29×29×29 k-mesh) on 4 vCPUs (Intel Xeon), summing to 2.9 min.", "PBE single point with band energies (6 atoms, 8×8×8 k-mesh, bands at 132 k-points): 11 s on 16 vCPUs (Intel Xeon).", "Together these used 23 vCPU-minutes."]}}